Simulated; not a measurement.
{"formula": "Ag5BiS4", "space_group": "Immm", "property": "electric field gradients and quadrupole couplings", "method": {"name": "r²SCAN", "program": "dft", "known_error": "In our tests on 74 crystals, 83 quadrupole couplings of various elements lay typically 10% from the measured ones, and within 25% four times in five, though small ones can be far off."}, "notes": ["The gradients are for atoms at rest. Vzz is the tensor's principal value of largest size. A coupling is the size of eQVzz/h, for the isotope's tabulated quadrupole moment Q (Stone, IAEA, INDC(NDS)-0833, 2021, and for Bi arXiv:2503.19488). A site's number counts its element's sites in the structure's order. The gradients are calculated with harder PAW data than usual, which can change the gradients at elements other than Bi by about a tenth.", "Spin–orbit coupling is left out, which can move the gradients at and beside Bi. In our tests it moved some heavy elements' by next to nothing, and Bi's in Bi₂Se₃ by over half.", "The remaining notes are on the crystal's structure and ground state.", "The ground state's two gaps alone don't show whether spin–orbit coupling has inverted the bands.", "r²SCAN puts Cu's and Ag's filled d levels too high, so such a compound's gap is typically 0.6 to 1.1 eV too narrow, and can close.", "With spin–orbit coupling a gap in r²SCAN is usually too narrow, unless the bands are inverted, so it needn't be nearer the real one than the gap without."], "caution": "The crystal's structure or ground state is in some doubt; see the notes after the results.", "values": {"sites": {"Ag1": {"Vzz_1e21_V_per_m2": 13.4, "asymmetry": 0.21}, "Ag2": {"Vzz_1e21_V_per_m2": -6.55, "asymmetry": 0.43}, "Bi": {"Vzz_1e21_V_per_m2": 2.86, "asymmetry": 0.49, "Vzz_axis": "along b", "isotope": "209Bi", "quadrupole_coupling_size_MHz": 29.2, "highest_NQR_line_MHz": 4.77}, "S1": {"Vzz_1e21_V_per_m2": 2.23, "asymmetry": 0.47, "isotope": "33S", "quadrupole_coupling_size_MHz": 3.74, "highest_NQR_line_MHz": 1.94}, "S2": {"Vzz_1e21_V_per_m2": -5.96, "asymmetry": 0.19, "isotope": "33S", "quadrupole_coupling_size_MHz": 10.0, "highest_NQR_line_MHz": 5.03}}}, "structure": {"cell": {"a": 4.027, "b": 7.499, "c": 14.304}, "sites": [["Ag", "2a", 0, 0, 0], ["Ag", "8l", 0, 0.2548, 0.3201], ["Bi", "2d", 0.5, 0, 0.5], ["S", "4h", 0, 0.2678, 0.5], ["S", "4j", 0.5, 0, 0.3027]], "relaxed_in": "r²SCAN", "starting_structure": "a calculated one from the Alexandria database"}, "ground_state": {"method": "r²SCAN", "program": "dft", "energy_above_hull_meV_per_atom": 71, "magnetic_order": "none"}, "notes_on_the_results": {"notes": ["By Löwdin's projections, Bi's p orbital along the axis of Vzz holds 0.71 electrons, and the two across it 0.72 each on average. These counts move charge from anions to cations, so they compare only between sites with like neighbours, and to about 0.03 electron. In our tests an imbalance of under 0.2 electron followed the gradient poorly.", "The remaining notes are on the crystal's structure and ground state.", "Another structure of this formula, one built by analogy in space group Cmc2_1, lies 52 meV per atom below the crystal."]}, "run_times": {"this_property": ["r²SCAN single point with electric field gradients (10 atoms, 192 k-points, 800 eV cutoff): 37 s on 4 vCPUs (AMD EPYC).", "r²SCAN single point (10 atoms, 192 k-points): 23 s on 4 vCPUs (AMD EPYC).", "Together these used 4.0 vCPU-minutes."]}}